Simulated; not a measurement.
{"formula": "NaLiNi(PO4)F", "space_group": "P2_1/c", "property": "lattice thermal conductivity", "of": {"temperature_K": 300}, "method": {"name": "the phonons' Boltzmann equation with three-phonon, four-phonon and isotope scattering but none by spins, and wave-like tunnelling between branches, on forces from r²SCAN+U", "program": "The DFT code, phono3py 4.13 and FourPhonon 1.3, with our own scripts for the force constants", "known_error": "In our test of r²SCAN near 300 K on 44 crystals that are bonded in three dimensions, it lay typically 13% above single crystals' measured values and 50% above polycrystals', and one in ten was off by a factor of 2. None of those was a metal or a magnet, or held hydrogen."}, "notes": ["The conductivity is a mean over directions, for the perfect lattice as it is at 0 K, whether or not that survives to this temperature.", "The force constants were fitted to the forces in 70 randomly displaced supercells, with Born charges found by perturbation theory with PBEsol+U, on the crystal as relaxed in that, with a U of 6.2 eV on Ni.", "The forces are those of the ferromagnetic state that was calculated, at 0 K. Heat that the spins carry is left out, and so is their scattering of phonons. That scattering would lower the lattice's part, above all where the spins are disordered. In our test at 300 K, MnF₂, MnO and MnTe, and NiO and Fe₂O₃ with a U, came out at 0.7 to 1.4 times their measured conductivities, but Cr₂O₃ at 3.4 times.", "The strongest bonds set the cubic forces' share, which says little of a loosely held atom.", "The carriers' medians are weighted by the heat that each mode carries, and that of the free path needn't be the product of the other two. These medians follow whichever modes still carry the heat, so more scattering can raise them.", "Branches are counted from the lowest at each wavevector.", "The phonons' mesh has 105 wavevectors, and a listed mode's share of the heat is that of all its equivalent wavevectors together. The modes nearest Γ also stand for the longer waves that the mesh misses, so their shares, and those of the lowest frequencies, depend on the mesh. The four-phonon rates are sampled at random, so the lifetime and share of a mode that is scattered mostly that way can be far off.", "Tunnelling between branches is in the conductivity, and is left out of the shares of the heat and of the medians.", "An element's sites are numbered in the order in which the structure lists them.", "The heat capacity and the diffusivity too are the vibrations' alone.", "Wavevectors q are in the reciprocal axes of the conventional cell.", "The remaining notes are on the crystal's structure and ground state.", "In our tests on oxides of divalent Mn or Ni, the gap in r²SCAN with a U was mostly too narrow, by up to 1.8 eV.", "r²SCAN+U can choose the wrong magnetic order, or give one to a crystal that really has none."], "caution": "The crystal's structure or ground state is in some doubt; see the notes after the results.", "values": {"conductivity_W_per_m_K": 2.4, "conductivity_by_axis_W_per_m_K": {"a": 2.2, "b": 2.4, "c": 2.6}, "principal_conductivities_W_per_m_K": [2.1, 2.4, 2.7], "isotopically_pure_conductivity_W_per_m_K": 2.4, "conductivity_in_100_nm_grains_W_per_m_K": 2.1, "conductivity_by_axis_within_one_100_nm_grain_W_per_m_K": {"a": 1.9, "b": 2.1, "c": 2.3}, "frequency_below_which_heat_is_carried_in_100_nm_grains_cm-1": {"50%": 74, "90%": 216}, "percent_of_heat_by_the_lowest_three_branches_in_100_nm_grains": 58, "lattice_thermal_diffusivity_mm2_per_s": 0.85, "isochoric_heat_capacity_MJ_per_m3_K": 2.82, "heat_carriers": {"median_free_path_nm": 16, "median_speed_km_per_s": 3.3, "median_lifetime_ps": 4.4, "percent_of_heat_capacity_that_carries_half_the_heat": 0.61}, "frequency_below_which_heat_is_carried_cm-1": {"50%": 64, "90%": 199}, "percent_of_heat_by_frequency_cm-1": {"0 to 50": 25, "50 to 100": 49, "100 to 150": 10, "150 to 200": 5, "200 to 250": 3, "250 to 300": 1, "300 to 350": 1, "over 350": 4}, "percent_of_heat_by_branch": {"1": 21, "2": 28, "3": 15, "4": 7, "5": 3, "6": 4, "7 to 108": 22}, "modes_that_carry_the_most_heat": [{"branch": 3, "at": "q = (1/5, 0, 0)", "equivalent_wavevectors": 2, "frequency_cm-1": 63, "speed_km_per_s": 6.0, "lifetime_ps": 7.8, "percent_of_heat": 6.1}, {"branch": 3, "at": "q = (0, 0, 1/7)", "equivalent_wavevectors": 2, "frequency_cm-1": 64, "speed_km_per_s": 6.5, "lifetime_ps": 6.0, "percent_of_heat": 5.1}, {"branch": 2, "at": "q = (0, 1/3, 0)", "equivalent_wavevectors": 2, "frequency_cm-1": 38, "speed_km_per_s": 3.8, "lifetime_ps": 14, "percent_of_heat": 4.7}, {"branch": 2, "at": "q = (1/5, 1/3, 0)", "equivalent_wavevectors": 4, "frequency_cm-1": 51, "speed_km_per_s": 3.6, "lifetime_ps": 8.4, "percent_of_heat": 4.1}, {"branch": 2, "at": "q = (0, 1/3, 1/7)", "equivalent_wavevectors": 4, "frequency_cm-1": 54, "speed_km_per_s": 3.8, "lifetime_ps": 6.3, "percent_of_heat": 3.5}, {"branch": 2, "at": "q = (0, 0, 1/7)", "equivalent_wavevectors": 2, "frequency_cm-1": 35, "speed_km_per_s": 3.6, "lifetime_ps": 13, "percent_of_heat": 3.4}, {"branch": 1, "at": "q = (0, 0, 1/7)", "equivalent_wavevectors": 2, "frequency_cm-1": 35, "speed_km_per_s": 3.7, "lifetime_ps": 8.0, "percent_of_heat": 2.3}, {"branch": 1, "at": "q = (1/5, 0, 0)", "equivalent_wavevectors": 2, "frequency_cm-1": 35, "speed_km_per_s": 3.5, "lifetime_ps": 8.3, "percent_of_heat": 2.2}], "heat_capacity_weighted_anharmonic_linewidth_percent_of_frequency": 3.2, "cubic_forces_at_classical_thermal_displacements_percent_of_harmonic": 15, "four_phonon_percent_of_heat_carrying_phonons_scattering": 18, "tunnelling_percent_of_conductivity": 25}, "structure": {"cell": {"a": 6.782, "b": 11.174, "c": 5.011, "beta": 89.68}, "sites": [["Na", "4e", 0.0123, 0.1658, 0.2466], ["Li", "4e", 0.2386, 0.08, 0.7347], ["Ni", "4e", 0.4799, 0.1722, 0.266], ["P", "4e", 0.2561, 0.5817, 0.7263], ["O", "4e", 0.0433, 0.6244, 0.7633], ["O", "4e", 0.2826, 0.0417, 0.359], ["O", "4e", 0.3043, 0.5731, 0.4239], ["O", "4e", 0.3968, 0.6714, 0.8637], ["F", "4e", 0.29, 0.2118, 0.9622]], "relaxed_in": "r²SCAN+U (U = 2.4 eV on Ni)", "starting_structure": "a measured one from the Crystallography Open Database"}, "ground_state": {"method": "r²SCAN+U", "program": "dft", "energy_above_hull_meV_per_atom": 0, "magnetic_order": "ferromagnetic", "kind_of_order_is_decided_in_this_method": false}, "notes_on_the_results": {"notes": ["The direction of the lowest principal value lies 19° from a.", "The conductivity would be 20% higher without four-phonon scattering, and unchanged in the relaxation-time approximation.", "Our own correction for the longest sound waves, which phono3py's mesh samples poorly, gives 16% of the conductivity.", "The grains' walls are taken to scatter every phonon. The conductivity in grains includes 0.60 W/(m K) of tunnelling, which was calculated again with the walls' scattering added to the modes' widths. The values by axis within one grain include tunnelling.", "Tunnelling isn't calculated again for the mean values without four-phonon scattering and with one isotope of each element, but is held at 0.60 W/(m K).", "By the fitted force constants, the lowest optical mode at Γ is 69 cm⁻¹, with 65% of its kinetic energy on O (26% on O4 and 20% on O1) and 19% on Na; and the lowest mode of the waves that double the cell, at q = (0, 1/2, 0), is 52 cm⁻¹, with 32% of its kinetic energy on O, 28% on Ni, 14% on P and 13% on Na. A mode can be low because its atoms are heavy, so these shares needn't show which atom is held most loosely.", "A separate calculation of its harmonic spectrum, by frozen waves, found no imaginary mode at its own wavevectors.", "The remaining notes are on the crystal's structure and ground state.", "The magnetic order is undecided, since the lowest states are too close to rank with confidence.", "The gap depends on the order: in r²SCAN+U and on the same k-points, another state, with opposed spins and no net moment, has a gap that is 0.07 eV wider."]}, "run_times": {"this_property": ["Drawing of randomly displaced supercells: 4 s on 4 vCPUs (AMD EPYC).", "r²SCAN+U single point, 74 runs (spin-polarised): from 15 s (108 atoms, 2 k-points) to 91 s (180 atoms, 6 k-points) on 16 vCPUs, summing to 46 min.", "PBEsol+U single point (36 atoms, 24 k-points, spin-polarised): 16 s on 4 vCPUs (AMD EPYC).", "PBEsol+U single point (36 atoms, 108 k-points, spin-polarised): 37 s on 16 vCPUs (Intel Xeon).", "PBEsol+U relaxation (36 atoms, 24 k-points, spin-polarised, 6 steps): 18 s on 16 vCPUs (AMD EPYC).", "PBEsol+U single point with band energies, 2 runs (36 atoms, 108 k-points, spin-polarised): 24 s (bands at 17 k-points) and 37 s (bands at 77 k-points) on 16 vCPUs (AMD EPYC).", "PBEsol+U DFPT permittivity and Born charges with their ground state (36 atoms, 24 k-points, further k-points of its own for the field's response, spin-polarised): 2.4 min on 16 vCPUs (Intel Xeon).", "phono3py and FourPhonon, phonon Boltzmann transport with three-phonon scattering and randomly sampled four-phonon processes, after a fit of force constants to given forces (36 atoms, 105 three-phonon q-points): 14 min on 16 vCPUs (AMD EPYC).", "Together these used 17 vCPU-hours."]}}